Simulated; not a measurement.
{"formula": "C2H4K2N2O5", "space_group": "P2_1/c", "property": "point defect", "of": {"defect": "O vacancy", "site": ["O", "4e", 0.2665, 0.5366, 0.2054]}, "method": {"name": "HSE06 supercell at one k-point, with the atoms held where r²SCAN+rVV10 left them after a search in PBEsol, and corrected for its size", "program": "VASP 6.6.1, with our DFT code for the band gap and the permittivities, and pydefect 0.10.1 for the correction", "known_error": "Seven anion vacancies' levels were 0.5 eV from measured ones on average."}, "notes": ["Charges from +2 to −2 were calculated, in a supercell of 120 atoms whose images lie 8.5 Å apart. There, at one mean-value k-point, away from Γ, VASP relaxed nine defect structures with PBEsol, and then, with r²SCAN+rVV10, the best at each charge that the defect held. A relaxation stops, often at its first step in the second functional, once it is predicted to gain under 4 meV more in the first or 8 meV in the second, and that gain is counted. One that runs out of steps may have up to 50 meV left. The size correction (after Kumagai and Oba) uses a static permittivity of 4.5 to 5.5 by axis. Of three sites it is on the one that is lowest at a charge of 0, by 0.79 and 2.38 eV in PBEsol. Its other charges were started only there, and on another site its levels may differ. Of the five sites that O has, only three were calculated.", "The remaining notes are on the crystal's structure and ground state.", "The gap in r²SCAN+rVV10 is typically 20 to 30% too narrow, by our tests."], "caution": "Some of these results are doubtful; see the notes after them.", "values": {"stable_charges": null, "transition_levels": null}, "structure": {"cell": {"a": 7.73, "b": 13.367, "c": 7.045, "beta": 109.96}, "sites": [["K", "4e", 0.1192, 0.0286, 0.3225], ["K", "4e", 0.1868, 0.7376, 0.22], ["C", "4e", 0.1841, 0.1896, 0.7397], ["C", "4e", 0.3493, 0.1236, 0.8556], ["O", "4e", 0.0381, 0.1482, 0.6319], ["O", "4e", 0.1916, 0.595, 0.5137], ["O", "4e", 0.2086, 0.2176, 0.2639], ["O", "4e", 0.2665, 0.5366, 0.2054], ["O", "4e", 0.4444, 0.6596, 0.0305], ["N", "4e", 0.2594, 0.5067, 0.5222], ["N", "4e", 0.2959, 0.0199, 0.8635], ["H", "4e", 0.4089, 0.1508, 1.0101], ["H", "4e", 0.4176, 0.6055, 0.1094], ["H", "4e", 0.4524, 0.1261, 0.7814], ["H", "4e", 0.4279, 0.1806, 0.3941]], "relaxed_in": "r²SCAN+rVV10", "starting_structure": "a measured one from the Crystallography Open Database"}, "ground_state": {"method": "r²SCAN+rVV10", "program": "our DFT code", "energy_above_hull_meV_per_atom": 331, "magnetic_order": "none"}, "notes_on_the_results": {"notes": ["VASP then ran HSE06 on two of the defect's structures and on the perfect cell, with the atoms held. Those are the states that were stable in r²SCAN or might become so, and the hybrid hasn't tested any other charge. The valence-band top is the perfect cell's highest level, moved by r²SCAN's step from its k-point to the true top, and the gap of 4.5 eV is HSE06's by our DFT code.", "Its levels in HSE06 aren't settled, since not every run finished soundly.", "Counting from the valence-band top, the study from r²SCAN+rVV10's energies, in the same gap, has no level in the gap.", "These further numbers aren't settled. HSE06 has only a state at a charge of 0, and so no level."]}, "run_times": {"this_property": ["Our DFT code, r²SCAN single point, 2 runs (60 atoms): 10 s (20 k-points) and 21 s (60 k-points) on 16 vCPUs (AMD EPYC).", "Our DFT code, r²SCAN single point with band energies, 3 runs (60 atoms): from 14 s (32 k-points, bands at 4 k-points) to 28 s (20 k-points, bands at 81 k-points) on 16 vCPUs (AMD EPYC), summing to 67 s.", "Our DFT code, HSE06 single point with band energies (60 atoms, 10 k-points, bands at 2 k-points): 2.9 min on 32 vCPUs (AMD EPYC).", "Our DFT code, r²SCAN DFPT Γ-point phonons, permittivity and Born charges with their ground state (60 atoms, 20 k-points, further k-points of its own for the field's response): 3.7 min on 16 vCPUs (AMD EPYC).", "pydefect, finite-size charge corrections, 7 runs: 2 to 4 s each on 4 vCPUs (AMD EPYC), summing to 20 s.", "Its runs, timed or not, include those on the perfect crystal, and the semilocal search for the defect's structures."]}}